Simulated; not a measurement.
{"formula": "RbTmP4O12", "space_group": "P2_1/c", "property": "point defect", "of": {"defect": "C on O's site", "site": ["O", "4e", 0.3719, 0.0256, 0.3367]}, "method": {"name": "r²SCAN supercell at one k-point, searched from several starting structures in PBEsol, corrected for its size, and set against HSE06's band edges", "program": "VASP 6.6.1, with our DFT code for the band edges and the permittivity, and pydefect 0.10.1 for the correction", "known_error": "Twenty-four acceptors' levels were 0.26 eV from measured ones on average, and mostly too deep; formation energies were 0.5 eV off for Schottky and Frenkel pairs, nearly all in halides, and a like calculation of neutral oxygen vacancies was 0.8 eV off."}, "notes": ["Only the nearest neighbours are listed, so longer bonds may be left out.", "The remaining notes are on the crystal's structure and ground state.", "Tm is calculated as trivalent, with its 4f electrons held in the core, so their moment and levels are left out. Its PAW file is pslibrary's, regenerated with an added f projector that was set by agreement with VASP.", "Tm's empty 4f level may really lie below the conduction band, and narrow the gap.", "The gap in r²SCAN is usually too narrow, unless a real 4f level lies inside it."], "caution": "Some of these results are doubtful; see the notes after them.", "structure": {"cell": {"a": 10.199, "b": 8.793, "c": 12.685, "beta": 124.13}, "sites": [["Rb", "4e", 0.2331, 0.0629, 0.0428], ["Tm", "4e", 0.3158, 0.7278, 0.8176], ["P", "4e", 0.0248, 0.0241, 0.2802], ["P", "4e", 0.1985, 0.6128, 0.0247], ["P", "4e", 0.3272, 0.1708, 0.3685], ["P", "4e", 0.3906, 0.0919, 0.7424], ["O", "4e", 0.0364, 0.5508, 0.9011], ["O", "4e", 0.0737, 0.5868, 0.7191], ["O", "4e", 0.1349, 0.5933, 0.3016], ["O", "4e", 0.1555, 0.1571, 0.3455], ["O", "4e", 0.1634, 0.7146, 0.0997], ["O", "4e", 0.269, 0.0469, 0.5967], ["O", "4e", 0.2807, 0.2102, 0.756], ["O", "4e", 0.2973, 0.6727, 0.9818], ["O", "4e", 0.3719, 0.0256, 0.3367], ["O", "4e", 0.4249, 0.5427, 0.325], ["O", "4e", 0.4317, 0.2437, 0.4949], ["O", "4e", 0.4745, 0.6773, 0.7429]], "relaxed_in": "r²SCAN", "starting_structure": "a calculated one from the Materials Project"}, "values": {"stable_charges": null, "transition_levels": null, "formation_energy_with_fermi_level_at_valence_band_top_eV": null, "formation_energy_with_fermi_level_in_mid_gap_eV": null}, "ground_state": {"method": "r²SCAN", "program": "our DFT code", "energy_above_hull_meV_per_atom": 0, "magnetic_order_without_4f_moments": "none"}, "notes_on_the_results": {"notes": ["Charges from +4 to −2 were calculated, in a supercell of 72 atoms whose images lie 8.8 Å apart. There, at one mean-value k-point, away from Γ, VASP relaxed 23 defect structures with PBEsol, and then, with r²SCAN, the best at each charge that the defect held. A relaxation stops, often at its first step in the second functional, once it is predicted to gain under 4 meV more in the first or 8 meV in the second, and that gain is counted. One that runs out of steps may have up to 50 meV left. The size correction (after Kumagai and Oba) uses a static permittivity of 6.1 to 7.3 by axis. Of three sites it is on the one that is lowest at a charge of −2, by 0.42 and 2.37 eV in PBEsol. Its other charges were started only there, and on another site its levels may differ. Of the twelve sites that O has, only three were calculated.", "The band edges are HSE06's, by our DFT code, 7.6 eV apart. Aligned by the mean electrostatic potential, HSE06's valence-band top lies 0.85 eV below r²SCAN's, and its conduction-band bottom 0.32 eV above r²SCAN's, whose gap is 6.42 eV with the supercell's settings. The 4f electrons of Tm are held in the core, so any band edge, level or trapping that they would bring is left out. Unless it is said below, a deep level stays put while those edges move, so its depth changes by that edge's shift.", "The defect's levels aren't settled, since at a charge of +4 the whole cell rearranged. Started from the same rearrangement, the perfect supercell gains nothing that matters in PBEsol, so the rearrangement is the defect's own, and reaches too far for this cell.", "The study goes on without counting those runs of the defect, so none of the numbers below is settled. As the Fermi level rises through the gap, the defect's charge goes from +3 to +2, then +1, then −1, then −2. (+3/+2) lies 0.55 eV above the valence-band top and 7.03 eV below the conduction-band bottom. (+2/+1) lies 2.33 eV above the valence-band top and 5.25 eV below the conduction-band bottom. (+1/−1) lies 3.51 eV above the valence-band top and 4.07 eV below the conduction-band bottom. It takes more than one electron at once (negative U), and there the charge 0 lies 0.48 eV higher. (−1/−2) lies 4.05 eV above the valence-band top and 3.53 eV below the conduction-band bottom.", "At a charge of −2, it has 2 P at 1.61 to 1.68 Å and 1 Tm at 2.36 Å, where O had 1 P at 1.49 Å and 1 Tm at 2.28 Å, and lies 0.4 Å off the site, and one P atom has moved 1.2 Å towards the defect's site. At a charge of −1, with one unpaired electron and 67% of the atoms' spin on one C, it has 2 P at 1.68 to 1.76 Å and 1 Tm at 2.46 Å, where O had 1 P at 1.49 Å and 1 Tm at 2.28 Å, and lies 0.4 Å off the site, and one P atom has moved 1.2 Å towards the defect's site. At a charge of +1, with one unpaired electron and 70% of the atoms' spin on one C, it has 1 O at 1.46 Å, 1 P at 1.75 Å and 1 Tm at 2.35 Å, where O had 1 P at 1.49 Å and 1 Tm at 2.28 Å, and lies 0.9 Å off the site. At a charge of +2, it has 2 O at 1.47 to 1.51 Å and 1 Tm at 2.36 Å, where O had 1 P at 1.49 Å and 1 Tm at 2.28 Å (of which 1 P is now 1.80 Å away), and lies 1.1 Å off the site. At a charge of +3, with one unpaired electron and 63% of the atoms' spin on one C, it has 2 O at 1.40 Å, where O had 1 P at 1.49 Å and 1 Tm at 2.28 Å (of which 1 Tm is now 2.63 Å away and 1 P is now 1.82 Å away), and lies 1.2 Å off the site.", "Formation energy, not settled: 5.11 eV with the Fermi level in mid-gap (−0.99 eV at the valence-band top and −2.21 eV at the conduction-band bottom), under the conditions of growth that favour the defect most, with chemical potentials, counted from the elements at 0 K, of 0.00 eV for C and −3.18 eV for O, in equilibrium with elemental C, elemental P and solid RbTmP₂O₇ from the Materials Project. Where the energy is below zero, the defect would form until it had moved the Fermi level.", "At a charge of 0 the defect can capture a hole from the valence-band top, which frees 3.99 eV. Its luminescence isn't settled, since its levels aren't, so these numbers are only for information. The atoms then move, by 2.9 amu^½ Å in mass-weighted distance, and give 1.39 eV to phonons, so the emission peaks at 2.60 eV. Of that relaxation, 0.45 eV is the correction for the cell's size, mostly for the ions' polarisation beyond it. The motion and its forces are only those within the cell. By the forces that set off that motion, the phonons' mean energy is 90 meV, and so the Huang–Rhys factor is 15. That makes the band 0.83 eV wide at half its height in the cold, and 0.86 eV at 300 K. The two states' parabolas cross 1.2 eV up, which is the classical barrier to capture without light. Any error in HSE06's gap passes into these energies. This capture is at the level (+1/0), 3.99 eV above the valence-band top and 3.59 eV below the conduction-band bottom. That isn't among the levels above, since the state at a charge of 0 misses being stable by 0.48 eV where it comes nearest. In that state, it has 1 O at 1.59 Å, 1 P at 1.66 Å and 1 Tm at 2.25 Å, where O had 1 P at 1.49 Å and 1 Tm at 2.28 Å, and lies 0.8 Å off the site.", "At a charge of +4 at least one starting structure didn't settle, or rearranged the whole cell, and is left out.", "These further numbers aren't settled. Another state at a charge of +4 isn't counted, since the whole cell rearranged. If it is counted, then by r²SCAN's own states, at +4, +3, +2, +1, 0, −1 and −2, (+4/+2) lies 1.27 eV above the valence-band top."]}, "run_times": {"this_property": ["Our DFT code, r²SCAN single point (72 atoms, 18 k-points): 15 s on 16 vCPUs (AMD EPYC).", "Our DFT code, HSE06 single point with band energies (72 atoms, 8 k-points, bands at 1 k-point): 6.5 min on 32 vCPUs (Intel Xeon).", "Our DFT code, r²SCAN single point with band energies (72 atoms, 24 k-points, bands at 4 k-points): 28 s on 16 vCPUs (Intel Xeon).", "Our DFT code, r²SCAN DFPT Γ-point phonons, permittivity and Born charges with their ground state (72 atoms, 18 k-points): 2.2 h on 16 vCPUs (AMD EPYC).", "pydefect, finite-size charge corrections, 29 runs: 2 to 5 s each on 4 vCPUs (Intel Xeon), summing to 1.7 min.", "Its runs, timed or not, include those on the perfect crystal, and any on an element, but not those behind its hull of competing phases."]}}